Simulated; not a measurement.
{"material": "amorphous SiO₂/largely crystalline HfO₂ with an oxide layer of 75% Ge and 25% Ba", "family": "dipole layers between amorphous silica and largely crystalline hafnia", "design": {"dopant": "Ba", "codopant": "Ge", "share": 75}, "added_cations_1e14_per_cm2": {"Ba": 1.81, "Ge": 5.44}, "method": "Learned potentials made this structure. NEP89 quenched the two films, and PET-MAD relaxed them, and then, with every mass set to 25 u, melted the middle of the stack at 5000 K, held it at 3200 K for 4.5 ps, cooled it to 1400 K in 9 ps and then to 100 K, and relaxed it. r²SCAN at 500 eV (PAW, Γ point, dipole correction) then relaxed it for up to 12 steps, towards 0.12 eV/Å. Atoms tagged 0 stayed where the potentials put them, and those tagged 2 moved as one body. The undoped stacks' and crystalline oxides' values were calculated beforehand in the DFT code, with the same PAW files. A threshold shift is the vacuum step of a blank, which is the same stack with a layer of HfO₂, less this stack's.", "check_against_measurements": "This method missed its check: for six elements, differences between mean shifts were 0.32 V off, where 0.25 was allowed and predicting no change gives 0.44. That supports a large change's direction, and not its size. The other quantities are unchecked. No measured shift was compared for Ba. No measured shift was compared for Ge.", "limits": "There is no silicon channel, gate metal or fixed charge, and the layer was put at the interface by hand. The potentials have no explicit long-range electrostatics. PET-MAD's energies favour large dipoles more than r²SCAN's do, so it probably exaggerates differences between layers. The slab's free faces can set its gap. The melt's height is fixed by an assumed volume for each oxide, which the added thickness mostly repeats.", "note": "This is one small glass. Its step scatters from glass to glass by 0.6 to 1.2 V, depending on the layer, so only the mean of many is a prediction. A state's shares are as the DFT code divides it among the atoms, and another division would give other shares.", "zero_of_the_shifts": "The blank only adds HfO₂ to HfO₂, which should shift nothing, yet its vacuum step lies 0.26 ± 0.05 V from that of the stack with no layer, for an unknown cause. So the zero of these shifts is unsure by about that much, and those from the blank were mostly more negative than the measured ones.", "threshold_shift_of_all_cells_V": {"mean": -0.513, "standard_error": 0.077, "cells": 126, "mean_from_the_stack_with_no_layer": -0.243}, "r2SCAN": {"vacuum_step_hafnia_less_silica_eV": 0.266, "slab_gap_eV": 3.545, "highest_filled_state_shares": {"Si": 0.0, "O": 0.95, "Hf": 0.05, "Ge": 0.0, "Ba": 0.0}, "lowest_empty_state_shares": {"Si": 0.05, "O": 0.61, "Hf": 0.06, "Ge": 0.27, "Ba": 0.01}, "threshold_shift_V": -1.867, "largest_force_left_eV_per_angstrom": 0.091, "dopants": {"Ba": {"effective_coordination_number": 5.88, "oxygen_bond_angstrom": 2.803, "share_of_its_oxygens_on_Si": 0.42, "share_of_its_oxygens_on_Hf": 0.5}, "Ge": {"effective_coordination_number": 3.96, "oxygen_bond_angstrom": 1.752, "share_of_its_oxygens_on_Si": 0.25, "share_of_its_oxygens_on_Hf": 0.5}}, "Si_O_Si_bridges": 45, "oxygens_on_one_Si": 6, "O_O_bonds": 0}, "structure_from_the_learned_potentials": {"cell_angstrom": [10.5, 10.5, 29.0], "elements": "Si Si Si Si O Si O O O O O O O O Si O Si O O O O Si Si O Si O Si Si O Si O Si O O Si O O Si Si O Si O O O Si O Si O O O O O O O O Si O O O Si O O O O O O Si O O O Si O O O O Hf Hf Hf O O Hf O Hf O Hf O O Hf O O Hf Hf O O Hf Hf O O Hf Hf O O O O Hf O O Hf O Hf O O Hf O O O O O O O Hf O O O O Hf Hf O O O O O Hf Hf O O O O O O O O Hf Hf Ge O Ba O Ge O O Ge Ge Ge O Ba O O O Ge O O O O O O", "tags": "1011010101001010100110011001000000101001000111001101111100101101010111101222222221111221111221211111112211122121212122121112112122111222121222221111111111111111111111", "positions_angstrom": [[2.404, 0.705, 12.569], [0.029, 0.477, 6.197], [3.728, 3.135, 12.177], [1.213, 0.963, 9.746], [0.359, 4.674, 5.558], [9.007, 2.306, 10.926], [9.82, 3.483, 7.58], [7.79, 1.246, 11.145], [0.684, 6.24, 7.768], [6.112, 10.46, 9.274], [0.181, 1.954, 5.546], [3.672, 9.9, 7.849], [10.441, 7.172, 10.251], [10.15, 7.222, 5.569], [4.326, 4.085, 9.442], [7.643, 7.976, 5.647], [10.356, 5.988, 9.131], [6.54, 6.491, 7.445], [8.519, 3.264, 5.277], [2.181, 0.932, 10.995], [2.303, 7.991, 11.026], [5.299, 6.483, 8.457], [2.772, 0.63, 7.248], [5.589, 9.541, 14.019], [7.238, 10.355, 10.49], [7.267, 3.893, 7.499], [9.726, 9.904, 8.718], [6.127, 8.498, 12.897], [4.418, 3.445, 7.948], [9.18, 8.419, 6.073], [9.658, 9.838, 5.398], [4.358, 3.107, 6.378], [4.987, 6.878, 5.366], [2.139, 1.494, 8.476], [1.724, 4.665, 10.844], [1.559, 10.446, 6.406], [2.964, 9.727, 12.85], [0.732, 6.16, 6.138], [6.57, 6.749, 5.856], [5.199, 7.983, 9.046], [3.713, 6.039, 6.029], [9.44, 8.628, 7.692], [3.912, 6.239, 7.633], [4.616, 3.15, 10.77], [4.749, 9.548, 9.078], [4.75, 7.853, 12.207], [8.556, 4.02, 8.454], [9.779, 0.637, 7.642], [3.609, 1.741, 12.967], [1.45, 5.814, 11.936], [2.232, 6.563, 5.636], [10.359, 1.776, 10.192], [5.46, 5.295, 9.556], [0.287, 7.99, 12.836], [8.285, 3.342, 9.881], [0.949, 7.304, 11.546], [7.074, 5.351, 5.206], [8.817, 5.601, 8.777], [9.289, 3.136, 12.282], [9.993, 3.36, 5.969], [0.414, 4.637, 9.9], [7.092, 7.326, 13.355], [3.708, 4.437, 5.681], [0.682, 9.952, 9.421], [3.584, 1.677, 6.289], [2.179, 3.443, 11.778], [7.146, 3.866, 5.875], [2.928, 4.829, 9.76], [4.038, 9.756, 10.492], [8.572, 9.782, 9.795], [3.541, 8.781, 11.672], [5.812, 2.971, 5.644], [2.663, 0.165, 18.092], [0.647, 6.678, 23.741], [7.651, 6.678, 23.734], [4.15, 0.059, 22.263], [5.9, 2.724, 23.364], [7.65, 0.061, 22.265], [5.9, 4.194, 21.971], [9.402, 6.723, 21.778], [9.399, 2.723, 23.37], [5.044, 6.155, 17.752], [3.34, 7.101, 16.418], [10.378, 6.688, 15.432], [0.472, 9.196, 18.539], [5.901, 6.722, 21.778], [9.401, 4.195, 21.98], [4.221, 4.182, 18.13], [4.487, 8.834, 16.731], [4.086, 5.398, 20.057], [4.471, 9.544, 18.765], [7.65, 5.309, 22.261], [7.646, 3.871, 23.791], [0.656, 5.41, 20.142], [0.65, 5.311, 22.266], [7.763, 9.789, 18.199], [7.747, 0.382, 20.063], [6.339, 8.475, 18.939], [0.724, 5.08, 16.247], [2.406, 1.694, 19.652], [2.378, 5.553, 17.705], [3.954, 0.236, 20.238], [2.397, 1.475, 21.781], [2.399, 9.447, 21.98], [9.6, 1.496, 19.697], [0.762, 0.221, 20.077], [9.546, 0.39, 18.046], [0.648, 0.061, 22.267], [5.902, 1.472, 21.781], [5.74, 6.638, 19.603], [2.396, 6.726, 21.783], [0.614, 2.787, 19.54], [4.15, 5.31, 22.262], [7.035, 9.782, 16.313], [4.152, 6.676, 23.736], [9.718, 4.953, 17.585], [9.399, 9.446, 21.975], [4.151, 3.869, 23.789], [2.01, 8.024, 17.819], [5.901, 9.444, 21.974], [6.149, 2.083, 19.632], [8.26, 2.994, 19.625], [2.733, 2.68, 17.651], [0.649, 1.429, 23.742], [2.46, 5.422, 15.147], [9.361, 4.728, 19.487], [2.4, 2.723, 23.367], [9.179, 8.376, 18.142], [7.648, 9.12, 23.791], [0.647, 9.121, 23.792], [0.811, 8.089, 20.046], [5.844, 0.578, 18.346], [2.193, 6.747, 19.6], [2.399, 7.974, 23.368], [4.15, 9.118, 23.79], [0.65, 3.872, 23.794], [7.608, 5.668, 19.994], [7.65, 1.429, 23.74], [3.978, 7.9, 19.754], [4.149, 1.427, 23.736], [2.4, 4.196, 21.978], [9.399, 1.474, 21.784], [5.9, 7.972, 23.364], [9.399, 7.973, 23.364], [4.107, 4.844, 14.814], [6.765, 9.398, 11.676], [6.972, 5.166, 12.071], [4.309, 0.854, 15.715], [0.147, 0.633, 14.771], [7.897, 4.307, 14.317], [10.249, 9.468, 15.12], [9.21, 3.224, 14.105], [2.885, 1.233, 16.665], [0.626, 8.034, 14.582], [2.28, 8.122, 15.044], [7.443, 6.416, 15.918], [6.07, 3.602, 18.393], [0.168, 3.779, 14.888], [4.425, 4.262, 13.133], [5.418, 9.954, 15.691], [0.965, 0.903, 13.247], [4.546, 3.794, 16.084], [4.146, 2.742, 19.751], [4.838, 6.417, 15.059], [1.313, 1.156, 15.94], [9.157, 1.532, 14.651]]}, "structure_after_r2SCAN": {"cell_angstrom": [10.5, 10.5, 29.0], "elements": "Si Si Si Si O Si O O O O O O O O Si O Si O O O O Si Si O Si O Si Si O Si O Si O O Si O O Si Si O Si O O O Si O Si O O O O O O O O Si O O O Si O O O O O O Si O O O Si O O O O Hf Hf Hf O O Hf O Hf O Hf O O Hf O O Hf Hf O O Hf Hf O O Hf Hf O O O O Hf O O Hf O Hf O O Hf O O O O O O O Hf O O O O Hf Hf O O O O O Hf Hf O O O O O O O O Hf Hf Ge O Ba O Ge O O Ge Ge Ge O Ba O O O Ge O O O O O O", "tags": "1011010101001010100110011001000000101001000111001101111100101101010111101222222221111221111221211111112211122121212122121112112122111222121222221111111111111111111111", "positions_angstrom": [[2.371, 0.637, 12.536], [0.029, 0.477, 6.197], [3.69, 3.063, 12.115], [1.202, 0.954, 9.736], [0.359, 4.674, 5.558], [8.989, 2.288, 10.913], [9.82, 3.483, 7.58], [7.762, 1.235, 11.118], [0.684, 6.24, 7.768], [6.112, 10.466, 9.231], [0.181, 1.954, 5.546], [3.672, 9.9, 7.849], [10.447, 7.179, 10.218], [10.15, 7.222, 5.569], [4.316, 4.079, 9.438], [7.643, 7.976, 5.647], [10.356, 5.983, 9.126], [6.54, 6.491, 7.445], [8.519, 3.264, 5.277], [2.188, 0.903, 10.96], [2.331, 7.934, 10.963], [5.299, 6.483, 8.457], [2.772, 0.63, 7.248], [5.56, 9.541, 13.884], [7.226, 10.347, 10.456], [7.267, 3.893, 7.499], [9.726, 9.904, 8.718], [6.135, 8.462, 12.828], [4.418, 3.445, 7.948], [9.18, 8.419, 6.073], [9.658, 9.838, 5.398], [4.358, 3.107, 6.378], [4.987, 6.878, 5.366], [2.139, 1.494, 8.476], [1.714, 4.656, 10.834], [1.559, 10.446, 6.406], [2.944, 9.666, 12.799], [0.732, 6.16, 6.138], [6.57, 6.749, 5.856], [5.207, 7.984, 9.031], [3.713, 6.039, 6.029], [9.44, 8.628, 7.692], [3.912, 6.239, 7.633], [4.575, 3.07, 10.705], [4.755, 9.547, 9.068], [4.768, 7.793, 12.134], [8.556, 4.02, 8.454], [9.779, 0.637, 7.642], [3.56, 1.689, 12.932], [1.42, 5.802, 11.919], [2.232, 6.563, 5.636], [10.342, 1.755, 10.178], [5.454, 5.286, 9.549], [0.278, 8.008, 12.77], [8.28, 3.328, 9.865], [0.958, 7.3, 11.507], [7.074, 5.351, 5.206], [8.817, 5.601, 8.777], [9.256, 3.112, 12.265], [9.993, 3.36, 5.969], [0.41, 4.628, 9.88], [7.125, 7.324, 13.308], [3.708, 4.437, 5.681], [0.687, 9.94, 9.399], [3.584, 1.677, 6.289], [2.144, 3.406, 11.734], [7.146, 3.866, 5.875], [2.929, 4.838, 9.766], [4.053, 9.743, 10.483], [8.571, 9.784, 9.779], [3.553, 8.732, 11.635], [5.812, 2.971, 5.644], [2.634, 0.071, 17.921], [0.609, 6.577, 23.567], [7.612, 6.576, 23.56], [4.112, -0.042, 22.089], [5.861, 2.622, 23.19], [7.611, -0.041, 22.091], [5.861, 4.093, 21.797], [9.363, 6.621, 21.604], [9.36, 2.622, 23.196], [5.03, 6.058, 17.591], [3.348, 7.008, 16.296], [10.383, 6.622, 15.318], [0.421, 9.086, 18.36], [5.862, 6.62, 21.604], [9.362, 4.093, 21.806], [4.2, 4.081, 18.018], [4.457, 8.754, 16.572], [4.065, 5.296, 19.887], [4.436, 9.45, 18.608], [7.612, 5.207, 22.087], [7.607, 3.77, 23.617], [0.623, 5.312, 19.966], [0.612, 5.209, 22.092], [7.729, 9.694, 18.044], [7.702, 0.278, 19.884], [6.308, 8.379, 18.777], [0.719, 5.014, 16.155], [2.357, 1.6, 19.503], [2.359, 5.465, 17.571], [3.929, 0.144, 20.06], [2.358, 1.373, 21.607], [2.36, 9.346, 21.806], [9.56, 1.397, 19.527], [0.725, 0.124, 19.894], [9.499, 0.29, 17.866], [0.609, -0.04, 22.092], [5.863, 1.37, 21.607], [5.707, 6.557, 19.454], [2.357, 6.624, 21.609], [0.562, 2.692, 19.367], [4.111, 5.208, 22.088], [7.014, 9.643, 16.148], [4.113, 6.574, 23.562], [9.67, 4.892, 17.439], [9.36, 9.344, 21.801], [4.112, 3.767, 23.615], [1.942, 7.924, 17.622], [5.862, 9.342, 21.8], [6.112, 1.964, 19.469], [8.214, 2.888, 19.466], [2.696, 2.606, 17.53], [0.61, 1.327, 23.567], [2.454, 5.357, 15.026], [9.318, 4.623, 19.342], [2.361, 2.621, 23.192], [9.121, 8.256, 17.949], [7.61, 9.018, 23.617], [0.608, 9.019, 23.618], [0.762, 7.999, 19.872], [5.815, 0.475, 18.148], [2.138, 6.655, 19.449], [2.36, 7.872, 23.194], [4.112, 9.016, 23.616], [0.611, 3.77, 23.62], [7.567, 5.568, 19.802], [7.611, 1.327, 23.566], [3.933, 7.798, 19.564], [4.11, 1.325, 23.561], [2.361, 4.094, 21.803], [9.36, 1.373, 21.61], [5.861, 7.87, 23.19], [9.36, 7.871, 23.19], [4.099, 4.773, 14.71], [6.761, 9.35, 11.596], [6.918, 5.128, 12.146], [4.288, 0.789, 15.582], [0.114, 0.572, 14.709], [7.876, 4.249, 14.326], [10.292, 9.404, 15.121], [9.176, 3.161, 14.092], [2.874, 1.175, 16.534], [0.647, 7.98, 14.511], [2.315, 8.04, 14.883], [7.505, 6.436, 15.936], [6.037, 3.464, 18.214], [0.165, 3.704, 14.803], [4.41, 4.198, 13.029], [5.392, 9.895, 15.57], [0.9, 0.792, 13.153], [4.476, 3.677, 15.95], [4.114, 2.64, 19.609], [4.864, 6.329, 14.909], [1.317, 1.191, 15.782], [9.116, 1.458, 14.596]]}, "run_times": ["melt and quench of 2 cells with the learned potential PET-MAD, 64 runs (166 atoms): 2,185 to 6,612 s each on 4 vCPUs (AMD EPYC, Intel Xeon).", "r²SCAN relaxation, 128 runs (166 atoms): 106 to 1,053 s each on 16 vCPUs (AMD EPYC, Intel Xeon).", "HSE06 single point, 4 runs (166 atoms): 388 to 528 s each on 16 vCPUs (AMD EPYC)."]}